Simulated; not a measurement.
{"formula": "TiNb3O6", "space_group": "R-3", "property": "surface energy and band edges", "of": {"face": "(2 1 -3 4)", "termination": "TiO2 (out of TiNb3O6), with NbO2 (out of TiNb3O6) at 0.22 Å, TiNb2O4 (out of TiNb3O6) at 2.08 Å, Nb3O4 (out of TiNb3O6) at 2.35 Å and TiNb3O6 at 4.19 Å beneath it as cut"}, "method": {"name": "r²SCAN+U (U = 1.4 eV on Ti) on a slab, with HSE06 for the band edges that are marked so", "program": "dft", "known_error": "In our tests on ten faces, ionisation energies were on average 0.4 eV off in HSE06 and 0.8 in r²SCAN, and up to 1.1 and 1.7 too low (MgO), and seven faces' affinities 0.3 and 0.4 eV off on average, and up to 0.9 and 1.2; the surface energy is untested. No slab in those tests had a U."}, "notes": ["The cut isn't flat, but goes round some atoms.", "The cut breaks 6.4 Nb–O (2.22 Å) and 6.4 Ti–O (1.88 Å) bonds per nm², for the two new faces together.", "With a U, the d or f electrons at a face may have several states, and no other was sought.", "The slab is bare and stoichiometric. A learned potential (PET-OMat) chose its cut and starting positions, from which r²SCAN+U relaxed it, with its middle held. A reconstruction may have been missed.", "The remaining notes are on the crystal's structure and ground state.", "In our tests on oxides, the gap in r²SCAN with a U missed measured ones by 0.5 eV on average, and was about as often too wide as too narrow."], "caution": "Some of these results are doubtful; see the notes after them.", "values": {"surface_energy_J_per_m2": 1.27, "ionisation_energy_eV": 4.06, "electron_affinity_eV": 3.3, "ionisation_energy_hse06_eV": 4.39, "electron_affinity_hse06_eV": 3.02, "gap_at_face_eV": 0.76, "tensile_surface_stress_averaged_over_directions_N_per_m": 0.1, "outer_atoms_move_out_from_slab_middle_A": {"O": 0.0, "Ti": -0.31}}, "structure": {"cell": {"a": 7.933, "c": 14.421}, "sites": [["Ti", "6c", 0, 0, 0.2266], ["Nb", "18f", 0.0215, 0.2169, 0.4223], ["O", "18f", 0.0271, 0.2063, 0.6732], ["O", "18f", 0.0768, 0.2377, 0.1666]], "relaxed_in": "r²SCAN+U (U = 1.4 eV on Ti)", "starting_structure": "a calculated one from the Materials Project", "slab": {"atoms": 160, "thickness_A": 16.9, "surface_cell": {"a": 6.64, "b": 18.94, "gamma": 81.4}}}, "ground_state": {"method": "r²SCAN+U", "program": "dft", "energy_above_hull_meV_per_atom": 0, "magnetic_order": "none"}, "notes_on_the_results": {"notes": ["The surface stress isn't converged with thickness: a thinner slab gives -0.2 N/m.", "Another cut of this face gives 1.42 J/m²."]}, "run_times": {"this_property": ["The learned potential PET-OMat, first guess at the structure, which DFT may not use (20 atoms): 8 s on 4 vCPUs (Intel Xeon).", "The learned potential PET-OMat, screening and relaxations of candidate slabs, 4 runs: from 2.3 min (at most 128 atoms, 1 face) to 11 min (at most 128 atoms, 14 faces) on 16 vCPUs (AMD EPYC), summing to 20 min.", "r²SCAN+U relaxation in a fixed cell, 4 runs (cell with vacuum): from 2.4 min (40 atoms, 16 k-points, 6 steps) to 8.6 min (100 atoms, 12 k-points, 5 steps) on 16 vCPUs (AMD EPYC), summing to 21 min.", "r²SCAN+U relaxation in a fixed cell, 5 runs (cell with vacuum): from 7.6 min (100 atoms, 12 k-points, 4 steps) to 70 min (160 atoms, 12 k-points, 10 steps) on 32 vCPUs, summing to 2.9 h.", "r²SCAN+U single point, 10 runs: from 18 s (20 atoms, 160 k-points) to 6.7 min (100 atoms, 15 k-points, cell with vacuum) on 16 vCPUs (AMD EPYC), summing to 21 min.", "r²SCAN+U single point, 2 runs (20 atoms): 36 s (135 k-points) and 39 s (150 k-points) on 4 vCPUs (AMD EPYC).", "r²SCAN+U single point, 4 runs (cell with vacuum): from 3.4 min (100 atoms, 10 k-points) to 14 min (160 atoms, 27 k-points) on 32 vCPUs, summing to 35 min.", "r²SCAN+U single point with band energies (60 atoms, 25 k-points, bands at 20 k-points, cell with vacuum): 2.2 min on 16 vCPUs (AMD EPYC).", "r²SCAN+U single point with band energies, 2 runs (20 atoms, bands at 1 k-point): 9 s (4×4×4 k-mesh) and 10 s (80 k-points) on 4 vCPUs (AMD EPYC).", "r²SCAN+U single point with band energies, 3 runs (cell with vacuum): from 2.5 min (100 atoms, 15 k-points, bands at 17 k-points) to 30 min (160 atoms, 27 k-points, bands at 11 k-points) on 32 vCPUs, summing to 42 min.", "HSE06 single point, 3 runs: from 40 s (20 atoms, 4×4×4 k-mesh) to 52 min (60 atoms, 6 k-points, cell with vacuum) on 16 vCPUs, summing to 71 min.", "HSE06 single point (100 atoms, 3 k-points, cell with vacuum): 73 min on 32 vCPUs (Intel Xeon).", "HSE06 single point, out of memory (100 atoms, 8 k-points, cell with vacuum): 62 s on 16 vCPUs (AMD EPYC).", "Together these used 208 vCPU-hours.", "These runs were for 4 cuts of its faces together."]}}